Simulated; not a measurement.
{"formula": "Ca2ZnP2", "space_group": "Cmc2_1", "property": "orbital make-up of the electronic states", "method": {"name": "r²SCAN, with Löwdin's projections of the states", "program": "our DFT code", "known_error": "In our tests on 61 crystals, our DFT code and VASP agreed within 0.05 eV on a centre and 1 point on a share nine times in ten, but another choice of orbitals often changes a share by 10 to 60% of itself, and typically moves a centre by 0.1 eV, or by 0.3 for an early metal's d and 0.7 for a metal's p."}, "notes": ["Our DFT code projects the states on free atoms' orbitals, made orthogonal by Löwdin's method, and our own script averages over energy, so counts and shares are approximate.", "A shell's centre is the mean energy of the middle 80% of its filled states, over all its element's atoms, and its marks are the means around their 10% and 90% points. Its count includes its share of the bonds, so a formally empty shell has one too.", "In our tests against measurement (in arXiv:1505.05245 and arXiv:2007.11150), r²SCAN put the d states of Zn and Cd 1.6 to 3.2 eV too high.", "Energies are from the valence-band top, and states are counted down to −17 eV. A shell may have gaps between its marks, so its centre is a mean and needn't be a level. Weight in a distant band can pull a mark far out, and the centre too.", "The shares of the highest filled and the lowest empty state are means over any states that are degenerate with them. Those within 0.3 eV can differ, since a flatter band nearby can outweigh that state.", "The rest of the states lies in shells that aren't named, such as most elements' outer s, or in no orbital, as between the atoms. Most metals' empty p shells aren't projected on, so their neighbours' counts and shares take in part of that weight.", "The empty d shell of Ca is projected on for the shares, and not for the counts.", "The d shell of Ca is wide enough to take in part of the neighbours' states, so its weight in the filled states can be too high.", "The remaining notes are on the crystal's structure and ground state.", "The gap in r²SCAN is typically 20 to 30% too narrow, by our tests."], "values": {"filled_shells": {"Zn 3d": {"electrons_per_atom": 10.0, "centre_eV": -7.08, "lower_mark_eV": -7.3, "upper_mark_eV": -6.9}, "P 3p": {"electrons_per_atom": 4.9, "centre_eV": -1.98, "lower_mark_eV": -4.2, "upper_mark_eV": -0.8}}, "shares_within_0.3_eV_of_the_valence_band_top_percent": {"P 3p": 84, "Ca 3d": 11, "Zn 3d": 2, "the rest": 2}, "shares_within_0.3_eV_of_the_conduction_band_bottom_percent": {"Ca 3d": 70, "P 3p": 8, "Zn 3d": 1, "the rest": 22}, "shares_of_the_highest_filled_state_percent": {"P 3p": 89, "Ca 3d": 7, "Zn 3d": 2, "the rest": 1}, "shares_of_the_lowest_empty_state_percent": {"Ca 3d": 71, "P 3p": 6, "Zn 3d": 1, "the rest": 23}}, "structure": {"cell": {"a": 4.064, "b": 15.467, "c": 6.993}, "sites": [["Ca", "4a", 0, 0.0326, 0], ["Ca", "4a", 0, 0.2041, 0.333], ["Zn", "4a", 0, 0.4054, 0.1513], ["P", "4a", 0, 0.1695, 0.7367], ["P", "4a", 0, 0.4379, 0.7944]], "relaxed_in": "r²SCAN", "starting_structure": "a calculated one, made by putting other elements into a structure from the Materials Project or the Crystallography Open Database and relaxing it with the learned potential PET-OMat"}, "ground_state": {"method": "r²SCAN", "program": "our DFT code", "energy_above_hull_meV_per_atom": 0, "magnetic_order": "none"}, "run_times": {"this_property": ["Our DFT code, r²SCAN single point with density of states, 2 runs (10 atoms, 196 k-points, 1,568-point k-mesh for the density of states): 39 s each on 16 vCPUs (AMD EPYC).", "Of these, the runs added for the analysis of the shells (methods run: r²SCAN) used 10 vCPU-minutes.", "Of these, the runs added for the analysis of the band edges (methods run: r²SCAN) used 10 vCPU-minutes.", "A calculation may also rest on runs that weren't added for it."]}}